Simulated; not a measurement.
{"subject": "Segregation of O as an interstitial to the coincidence interface of RuAl(110) with Ta-terminated WC-type TaN(0001)", "series": ["Guests as interstitials at the coincidence interface of RuAl(110) with Ta-terminated WC-type TaN(0001), in which the guest changes", "O as an interstitial at the interfaces of RuAl (CsCl type), in which the other material or the faces that meet changes"], "method": "Plane-wave PAW r²SCAN, at a cutoff of 540 eV, with no spin–orbit coupling, zero-point energy or entropy. The periodic cell has 284 sites and one guest for every 1.51 nm² of the interface, 10.3 Å from its images. Its size is fixed, and its second interface, whose atoms are held, is 13.0 Å away across the RuAl. The learned potential PET-MAD proposed forms at the interface from 66 starts. r²SCAN relaxed 6 of those forms, mostly the likeliest to be lowest. The perfect crystal, in a cell of 128 sites, was searched likewise. Throughout, the perfect crystal included, the guest is an added atom. It may prefer another sort of site, which isn't compared here. A guest beside a vacancy wasn't tried, and a large one may lie lower there. Nor was it tried on the sites of the TaN or inside that, where it may lie lower. Relaxations ran to 0.015 eV/Å, looser than the program's default, on 3 k-points with a Gaussian smearing of 0.25 eV. Each energy is a single point on 18 k-points, at a smearing of 0.15 eV, with a search for lower electronic states, extrapolated to no smearing. In those the program solves a few k-points and interpolates to the rest, which isn't its default, and the search's trials take a coarser mesh. The other cells' meshes are about as dense. The other methods are such single points on r²SCAN's lowest structures, scaled to their own volume of RuAl: PBEsol (510 eV, lengths × 0.9975) and RPBE (510 eV, lengths × 1.0131). Neighbours are an element's atoms up to 1.25 times as far as its nearest. A segregation energy is a form's energy less that of the guest's lowest form in the perfect crystal, so a negative one means that the interface binds it. Whether the guest would dissolve or precipitate isn't tested.", "known_errors": "In our tests on 6 cases at interfaces, twice the area moved the lowest segregation energy by 0.04 eV on average (8% of the mean size, and at most 0.11 eV), and the change in the work of separation by 0.07 eV on average (8% of the mean size, and at most 0.18 eV). Harder searches on other potentials found a form over 0.05 eV lower, in the bulk or at the interface, in none of 20 random cases, and on the faces in 4 of 20. None of those tests had a compound wire or SiO2. An added guest in a conducting compound has many forms. ", "lab_check": "Too few measurements could be compared to pass or fail our segregation energies at interfaces. Against the only one, a loosely measured enthalpy at Al's interface with Al₂O₃, r²SCAN bound the guest too weakly, by 57% of the measured size.", "clean_interface": {"method": "r²SCAN", "surface_cells_of_wire_and_partner": [6, 10], "angle_between_their_shortest_lattice_vectors_deg": 24.7, "wire_strain_percent": 0, "partner_principal_strains_percent": [1.6, -0.5], "wire_thickness_A": 13.0, "partner_thickness_A": 11.1, "wire_atoms_in_a_full_layer": 24, "wire_atoms_added_at_the_interface": 0, "wires_outer_layers": [{"atoms": 24, "spacing_from_the_partners_first_layer_A": 2.37}], "pairs_across_the_interface": {"Al-N": {"shortest_A": 3.94}, "Al-Ta": {"shortest_A": 2.65, "within_3.49_A": {"pairs_per_nm2": 17.2, "mean_A": 2.93}}, "Ru-N": {"shortest_A": 3.7}, "Ru-Ta": {"shortest_A": 2.45, "within_3.79_A": {"pairs_per_nm2": 31.8, "mean_A": 3.04}}}, "work_of_separation_J_m2": 5.07, "work_of_parting_one_layer_within_the_wire_J_m2": 4.23, "found_by": "learned potentials' searches over translations and the number of the wire's formula units, with the lowest forms relaxed in r²SCAN. The orientation and termination were chosen, and the interface was kept sharp."}, "in_the_perfect_crystal": [{"form": "interstitial", "r²SCAN": {"nearest_site_of_the_clean_cell_A": 1.49, "guest_to_neighbours_A": {"Al": [1.81, 1.81], "Ru": [2.15, 2.15, 2.15, 2.15]}, "guest_Voronoi_volume_A3": 8.4, "largest_move_of_the_host_A": 0.32, "guest_Bader_charge_e": -1.45}}], "at_the_interface": [{"form": "interstitial, on the plane", "such_places_per_nm2": 1.32, "r²SCAN": {"nearest_site_of_the_clean_cell_A": 1.99, "guest_to_neighbours_A": {"Al": [1.98, 2.27], "Ta": [2.08, 2.09, 2.16], "Ru": [2.27], "N": [2.63]}, "guest_Voronoi_volume_A3": 9.9, "largest_move_of_the_host_A": 0.2, "guest_Bader_charge_e": -1.47, "segregation_energy_eV": -1.7}}, {"form": "interstitial, on the plane", "such_places_per_nm2": 1.32, "r²SCAN": {"nearest_site_of_the_clean_cell_A": 1.6, "guest_to_neighbours_A": {"Al": [1.8], "Ta": [2.06, 2.07, 2.07], "Ru": [2.36, 2.75]}, "guest_Voronoi_volume_A3": 10.1, "largest_move_of_the_host_A": 0.23, "guest_Bader_charge_e": -1.47, "segregation_energy_eV": -1.59}}, {"form": "interstitial, on the plane", "such_places_per_nm2": 1.32, "r²SCAN": {"nearest_site_of_the_clean_cell_A": 1.66, "guest_to_neighbours_A": {"Al": [1.84], "Ta": [2.05, 2.05, 2.07]}, "guest_Voronoi_volume_A3": 9.8, "largest_move_of_the_host_A": 0.18, "guest_Bader_charge_e": -1.47, "segregation_energy_eV": -1.49}}, {"form": "interstitial, 0.5 Å from the plane, towards the TaN", "such_places_per_nm2": 1.32, "r²SCAN": {"nearest_site_of_the_clean_cell_A": 1.78, "guest_to_neighbours_A": {"Ta": [1.96, 2.01, 2.05], "Ru": [2.08], "Al": [2.4], "N": [2.67, 2.79, 2.82]}, "guest_Voronoi_volume_A3": 10.4, "largest_move_of_the_host_A": 0.21, "guest_Bader_charge_e": -1.32, "segregation_energy_eV": -1.33}}, {"form": "interstitial, on the plane", "such_places_per_nm2": 1.32, "r²SCAN": {"nearest_site_of_the_clean_cell_A": 1.69, "guest_to_neighbours_A": {"Al": [1.98], "Ta": [2.05, 2.05, 2.07], "Ru": [2.08], "N": [2.58]}, "guest_Voronoi_volume_A3": 9.7, "largest_move_of_the_host_A": 0.4, "guest_Bader_charge_e": -1.42, "segregation_energy_eV": -1.31}}, {"form": "interstitial, on the plane", "such_places_per_nm2": 1.32, "r²SCAN": {"nearest_site_of_the_clean_cell_A": 1.66, "guest_to_neighbours_A": {"Ta": [2.02, 2.03, 2.09], "Ru": [2.02], "Al": [2.05], "N": [2.56]}, "guest_Voronoi_volume_A3": 9.8, "largest_move_of_the_host_A": 0.36, "guest_Bader_charge_e": -1.4, "segregation_energy_eV": -1.31}}], "lowest_form": {"segregation_energy_eV": {"r²SCAN": -1.7, "PBEsol": -1.88, "RPBE": -1.73}, "agreement": "The methods agree on the sign. In r²SCAN, PBEsol and RPBE the interface binds the guest. They span 0.18 eV, or 10% of the largest."}, "cohesion": {"method": "The cell is parted between its two materials by 13 Å of vacuum, with a dipole correction, and relaxed. The change in the work of separation is the guest's energy on the faces less that in its lowest form at the interface (Rice and Wang's measure), so a positive one strengthens it and a negative one embrittles it. This is ideal brittle parting, with no plasticity, and it matters only as far as the guest gathers there. r²SCAN relaxed 5 of the potential's forms on the faces. The two materials stay joined at the cell's second interface.", "lab_check": "This sort missed its lab check, of the sign of a guest's effect on adhesion. With the guest in the lowest form that counted on either face, r²SCAN (in some cases r²SCAN+rVV10) had the right sign in 12 of 13 cases where it lowers a measured adhesion, and in 6 of 11 where it raises one (3 of 11 before we found values on oxides' faces unsound, and stopped counting them). With the guest kept on the wire's face those were 9 of 13 and 9 of 11. Most of the measurements are loose, and a bare face can be far more reactive than a real one.", "doubts": ["Some of these results are doubtful; see the notes after them."], "with_the_guest_on_the_face_of_the_wire": {"form": "added, 1.1 Å beyond the outermost plane of the face of RuAl", "r²SCAN": {"guest_to_neighbours_A": {"Al": [1.79], "Ru": [2.01, 2.01]}, "largest_move_of_the_host_A": 0.23, "guest_Bader_charge_e": -1.22, "change_in_work_function_eV": 0.06, "segregation_energy_eV": -2.3}, "change_in_work_of_separation_eV_per_guest": {"r²SCAN": -0.6, "PBEsol": -0.57, "RPBE": -0.78}, "at_this_coverage": {"r²SCAN": {"J_m2": -0.06, "percent_of_the_clean_work": -1.3}}, "agreement": "The methods agree on the sign. In r²SCAN, PBEsol and RPBE it lowers the work of this parting, which isn't the easiest. They span 0.21 eV, or 27% of the largest."}, "with_the_guest_on_the_face_of_the_other_material": {"form": "added, 1.2 Å beyond the outermost plane of the face of TaN", "r²SCAN": {"guest_to_neighbours_A": {"Ta": [2.05, 2.05, 2.06], "N": [2.64]}, "largest_move_of_the_host_A": 0.04, "guest_Bader_charge_e": -1.24, "change_in_work_function_eV": -0.02, "segregation_energy_eV": -4.74}, "change_in_work_of_separation_eV_per_guest": {"r²SCAN": -3.04, "PBEsol": -2.89, "RPBE": -3.07}, "at_this_coverage": {"r²SCAN": {"J_m2": -0.32, "percent_of_the_clean_work": -6.4}}, "agreement": "The methods agree on the sign. In r²SCAN, PBEsol and RPBE it lowers the work of separation of the interface. They span 0.18 eV, or 6% of the largest."}, "notes_on_the_results": {"doubts": ["In r²SCAN, on the faces, the program questioned a state or an energy (lower_state_not_reached).", "In r²SCAN, on the faces, the cell without the guest is magnetic, which may be an artefact.", "The clean RuAl parts more easily within itself, so this isn't where the joint would break, and its own atoms may also gain by staying on the other face."]}}, "structure": {"about": "The lowest form at the interface, relaxed in r²SCAN, in Å, from the guest outwards. The interface is normal to z.", "cell": [[5.965, 8.436, 0.0], [-11.931, 8.436, 0.0], [0.605, -0.431, 24.019]], "atoms": "O 0.00 0.00 0.00; Al 1.20 -0.40 -1.52; Ta -0.79 1.49 1.21; Ta 1.73 -0.19 1.17; Ta -1.04 -1.50 1.16; Ru -0.18 1.89 -1.24; Al -1.77 -0.30 -1.39; N -0.02 -0.04 2.63; Ru -0.27 -2.65 -1.13; Ru 2.72 1.73 -1.06; Ru -0.32 -0.37 -3.40; Ta 1.92 2.72 1.15; Ta 1.37 -3.11 1.10; Ta -3.40 0.22 1.15; Ru 2.64 -2.47 -1.07; Ru -3.24 1.69 -1.02; N 0.25 2.89 2.63; N 2.39 -1.71 2.59; N 2.67 1.22 2.61; N -2.43 1.66 2.63; N -0.33 -2.99 2.58; Al 1.23 1.72 -3.38; N -2.73 -1.34 2.62; Ru -3.06 -2.42 -1.16; Al -1.83 1.75 -3.32; Al 1.18 -2.50 -3.37; Al 1.28 3.96 -1.30; Al 4.15 -0.40 -1.31; Ta 1.68 -0.17 4.03; Ru 2.70 -0.42 -3.42; Ta -0.72 1.50 4.06; Ta -1.02 -1.45 4.04; Al -1.82 3.86 -1.32; Al -1.76 -2.51 -3.41; Ta -0.43 4.43 1.15; Ta -3.11 3.26 1.16; Ta 4.38 1.12 1.13; Ta 4.14 -1.86 1.13; Ta -1.32 -4.40 1.09; Ru -3.31 -0.38 -3.37; Ta -3.79 -2.73 1.16; Al -4.77 -0.39 -1.32; Al 1.20 -4.66 -1.33; Ru -0.30 3.85 -3.33; Al -1.80 -4.63 -1.53; Ta 1.38 -3.11 4.01; Ta 1.97 2.77 4.04; Ta -3.39 0.24 4.05; N -0.01 -0.04 5.49; Al 4.16 1.72 -3.37; Al 1.18 -0.39 -5.51; Ru -0.33 1.72 -5.44; N 2.10 -4.65 2.58; N -2.08 4.63 2.64; N -5.06 0.41 2.64; N 5.09 -0.43 2.59; N 2.95 4.17 2.60; Ru 2.66 3.84 -3.40; Ru -0.28 -4.65 -3.44; Al -1.82 -0.39 -5.50; Al 4.13 -2.56 -3.38; Ru 5.63 1.72 -1.09; Ta 4.08 -1.83 4.01; Ta -3.08 3.21 4.05; Ru -0.27 5.93 -1.02; Ru -0.30 -2.50 -5.48; Ta -0.41 4.46 4.05; Ta 4.37 1.11 4.02; Ru -3.35 3.82 -3.32; Al -4.82 1.68 -3.31; Ta -1.31 -4.39 4.01; Ta -3.70 -2.72 4.05; Ta -5.69 2.00 1.16; Ru 5.51 -2.60 -1.07; N 2.38 -1.71 5.46; Ta 3.82 -4.77 1.09; N -2.40 1.64 5.49; N 2.68 1.24 5.48; N 0.28 2.91 5.49; N -0.30 -2.98 5.47; Al -4.92 3.63 -1.27; N -2.70 -1.31 5.49; Ta -6.09 -0.96 1.16; Ta 1.14 -6.08 1.13; Al -4.79 -2.48 -3.30; Ru 2.67 1.72 -5.47; Ru 2.60 -4.64 -3.44; Al 4.07 -4.67 -1.54; N -4.75 3.39 2.66; N 4.81 -3.36 2.60; N 0.54 5.87 2.63; N 5.36 2.50 2.59; Ru 5.57 -0.42 -3.43; Ru -3.31 1.72 -5.44; Ru 2.66 -2.53 -5.49; Al 1.16 3.83 -5.49; Ru -6.56 1.60 -1.12; Ru -3.32 -2.49 -5.45; Ta -2.70 6.22 1.15; Al -1.82 3.83 -5.45; Ta 6.81 -0.55 1.10; Ru -3.59 5.82 -1.12; Al 4.14 -0.41 -5.57; Al -1.83 5.90 -3.32; Ta 1.69 -0.16 6.92; Ta -0.72 1.50 6.95; Ta -1.01 -1.44 6.93; Ru -6.32 -0.41 -3.32; Al 7.05 -0.45 -1.54; Ta 3.79 -4.78 4.00; Al -4.82 -0.38 -5.48; Ta -5.76 1.96 4.04; Al 1.16 -4.63 -5.57; Ta 1.10 -6.05 4.01; Ru 2.54 -6.82 -1.07; Ta -6.07 -1.00 4.05; Ta -5.37 4.96 1.17; Al -1.81 -4.61 -5.51; N 2.09 -4.64 5.45; N 5.08 -0.43 5.45; N -2.10 4.61 5.49; N -5.08 0.39 5.48; N 2.97 4.18 5.48; Ru -0.32 -0.39 -7.60; Al 1.16 -6.79 -3.39; Ta 1.40 -3.10 6.91; Ta 1.97 2.78 6.93; Ta -3.41 0.23 6.93; Al 1.16 1.72 -7.52; Ta 6.77 -0.56 4.00; Ta -2.78 6.18 4.04; Al -1.81 1.73 -7.54; N 4.77 -3.38 5.45; N -4.78 3.35 5.48; Al -7.90 -0.58 -1.27; N 0.58 5.86 5.49; Ru 5.64 1.69 -5.50; N 5.36 2.51 5.46; Ru -0.32 5.94 -5.44; Ru 2.64 -0.41 -7.62; Ru -6.30 3.77 -3.39; Al 1.17 -2.52 -7.60; Al -1.82 -2.50 -7.52; N 4.52 -6.32 2.60; Ta 4.08 -1.83 6.89; N 7.50 -2.10 2.60; N 1.82 -7.58 2.59; N -7.73 -0.83 2.66; Ta -3.11 3.19 6.93; Al -4.80 3.81 -5.51; Ta -0.42 4.45 6.93; Ta 4.38 1.12 6.92; Ru 5.63 -2.53 -5.50; Ru -3.30 -0.38 -7.58; Ta -1.30 -4.38 6.91; Al 4.15 -4.63 -5.53; Ta -3.70 -2.72 6.94; N -0.01 -0.05 8.36; Al -4.87 5.90 -3.41; Ta 6.47 -3.52 4.03; Ta -8.35 0.75 1.17; Ru -0.32 3.84 -7.58; Ru -6.30 1.70 -5.47; Ru -3.32 5.92 -5.47; Al -7.85 1.67 -3.41; Al 4.15 1.70 -7.59; N 2.41 -1.68 8.33; N 0.27 2.90 8.36; N 2.69 1.25 8.34; N -2.43 1.63 8.36; N -0.30 -2.97 8.34; N -2.72 -1.32 8.36; Ru 2.66 3.82 -7.60; Ru -0.34 -4.63 -7.62; Al 4.15 -2.52 -7.61; Al 7.13 -0.42 -5.53; Ru 2.65 -6.75 -5.51; Al -4.80 1.73 -7.56; Ru -3.30 3.84 -7.61; Ta 3.78 -4.78 6.89; Ta -5.78 1.94 6.91; Ta 1.10 -6.05 6.89; Ta -6.09 -1.03 6.92; Ru -3.31 7.98 -3.39; Al -4.79 -2.49 -7.55; Ru 2.67 -4.63 -7.65; Ta 3.49 -7.73 4.03; N 7.46 -2.11 5.46; N 4.47 -6.33 5.46; Ru 5.65 -0.41 -7.64; N 7.76 0.84 5.45; N -1.80 7.57 5.48; Al -7.78 -0.41 -5.51; Ta -2.80 6.16 6.91; Ta 6.77 -0.56 6.89; N -2.15 4.57 8.34; N 2.12 -4.63 8.32; N 5.11 -0.42 8.32; Al -1.81 5.94 -7.56; N -5.13 0.35 8.34; Al 1.15 -0.43 -9.72; N 2.97 4.17 8.36; Ru -0.27 1.73 -9.64; Al -1.80 -0.35 -9.70; Ru -6.29 -0.38 -7.61; Ta 1.74 -0.18 9.80; Ta -1.00 -1.42 9.82; Ru -0.38 -2.51 -9.67; Ta -0.72 1.49 9.86; Ta 6.46 -3.52 6.90; N 4.79 -3.36 8.28; Ru 2.60 1.71 -9.66; N -4.83 3.34 8.33; N 0.56 5.85 8.36; N -0.57 -5.90 8.33; Al 1.17 -6.74 -7.61; Ru -3.29 1.76 -9.67; Ru 2.66 -2.55 -9.72; Ta 1.98 2.79 9.82; Ta 1.43 -3.08 9.83; Ta -3.47 0.15 9.80; Ru -3.25 -2.49 -9.65; Al 1.18 3.87 -9.70; Al 4.09 -0.42 -9.70; Al -1.74 3.85 -9.67; Ru -6.28 3.82 -7.65; Ta -0.48 4.37 9.80; Ta 4.17 -1.78 9.76; Al -4.73 -0.37 -9.67; Al -4.80 5.93 -7.62; Ta -3.21 3.15 9.81; Al 1.11 -4.64 -9.70; Ta -1.25 -4.40 9.80; Ta 4.41 1.13 9.83; Ta -3.70 -2.73 9.86; Al -1.83 -4.65 -9.72; Ta 3.48 -7.74 6.90; Al -7.78 1.71 -7.63; Ru 5.64 1.67 -9.72; N 7.46 -2.12 8.31; N 1.81 -7.58 8.28; N 4.47 -6.33 8.31; Ru -0.31 5.98 -9.67; N -1.85 7.56 8.33; Ta 1.18 -6.00 9.76; Ta 3.85 -4.74 9.78; Al -4.76 3.87 -9.77; Ta -5.80 1.89 9.80; Ru 5.62 -2.52 -9.77; Ru -3.30 8.04 -7.65; Al 4.15 -4.64 -9.79; Ta -6.20 -1.07 9.81; Ru -6.25 1.74 -9.74; Al -1.76 1.77 -11.54; Ru -3.27 5.96 -9.74; Al 1.10 -2.54 -11.55; Ta -2.82 6.11 9.80; Ta 6.84 -0.52 9.78; Al 1.18 1.72 -11.77; Ru -0.33 -0.35 -12.01; Al 7.13 -0.43 -9.79; Ru 2.64 -6.73 -9.77; Al -1.81 -2.49 -11.77; Ta 6.43 -3.48 9.79; Al 4.08 1.68 -11.55; Ru -3.20 -0.35 -12.00; Ru 3.14 -0.90 11.99; Al -7.75 -0.35 -9.77; Ru -0.22 3.87 -12.00; Al -4.75 -2.45 -11.54; Al 4.04 -2.68 -11.82; Al -4.65 1.88 -11.77; Ru 2.65 3.86 -12.01; Ru -3.04 3.95 -11.92; Ta 3.45 -7.70 9.79; Ru 0.16 -5.12 11.99; Ru 2.39 -4.72 -11.97; Ru 5.37 -0.50 -11.97; Ru -6.02 -0.27 -11.92; Al -1.67 6.10 -11.77; Ru -5.60 3.40 11.96; Al 1.06 -6.90 -11.82; Al -4.76 5.95 -11.76; Al -7.75 1.74 -11.76; Ru -2.62 7.61 11.96"}, "run_times": ["relaxations with the learned potential PET-MAD, which propose the guest's sites, 3 runs (128 to 284 atoms): 149 to 438 s each on 16 vCPUs (AMD EPYC, Intel Xeon).", "r²SCAN relaxation, 2 runs (128 to 129 atoms): 155 to 159 s each on 8 vCPUs (AMD EPYC).", "r²SCAN single point, with a search for lower electronic states, in the DFT code (128 atoms): 33 s on one H100.", "r²SCAN single point, with a search for lower electronic states, in the DFT code, 11 runs (129 to 285 atoms): 36 to 1,032 s each on one H200.", "PBEsol stresses of the perfect crystal, for its lattice, in the DFT code (2 atoms): 5 s on 16 vCPUs (AMD EPYC).", "PBEsol single point, with a search for lower electronic states, in the DFT code, 8 runs (128 to 285 atoms): 21 to 70 s each on one H200.", "RPBE stresses of the perfect crystal, for its lattice, in the DFT code (2 atoms): 5 s on 16 vCPUs (AMD EPYC).", "RPBE single point, with a search for lower electronic states, in the DFT code, 8 runs (128 to 285 atoms): 22 to 104 s each on one H200.", "r²SCAN relaxation, 8 runs (284 to 285 atoms): 842 to 1,696 s each on 16 vCPUs (AMD EPYC, Intel Xeon).", "r²SCAN single point, with a search for lower electronic states, in the DFT code (284 atoms): 2,088 s on 32 vCPUs (Intel Xeon).", "r²SCAN relaxation, 7 runs (284 to 285 atoms): 33 to 67 s each on one H200."]}